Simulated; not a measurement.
{"formula": "Sc2Cu2Al", "space_group": "P4/mbm", "property": "orbital make-up of the electronic states", "method": {"name": "r²SCAN, with Löwdin's projections of the states", "program": "our DFT code", "known_error": "In our tests on 61 crystals, our DFT code and VASP agreed within 0.05 eV on a centre and 1 point on a share nine times in ten, but another choice of orbitals often changes a share by 10 to 60% of itself, and typically moves a centre by 0.1 eV, or by 0.3 for an early metal's d and 0.7 for a metal's p."}, "notes": ["Our DFT code projects the states on free atoms' orbitals, made orthogonal by Löwdin's method, and our own script averages over energy, so counts and shares are approximate.", "A shell's centre is the mean energy of the middle 80% of its filled states, over all its element's atoms, and its marks are the means around their 10% and 90% points. Its count includes its share of the bonds, so a formally empty shell has one too.", "Energies are from the Fermi level, and states are counted down to −12 eV, or −17 for Sc 3d and Al 3p. A shell may have gaps between its marks, so its centre is a mean and needn't be a level. Weight in a distant band can pull a mark far out, and the centre too.", "Densities of states are of both spins, and are converged to about 5%, except beside narrow peaks and in dips. Those at the Fermi level are averaged over about 0.1 eV, so beside a steep edge they take in its tail.", "The rest of the states lies in shells that aren't named, such as most elements' outer s, or in no orbital, as between the atoms. Most metals' empty p shells aren't projected on, so their neighbours' counts and shares take in part of that weight.", "The d shell of Sc is wide enough to take in part of the neighbours' states, so its weight in the filled states and at the Fermi level can be too high."], "values": {"filled_shells": {"Sc 3d": {"electrons_per_atom": 1.9, "centre_eV": -1.91, "lower_mark_eV": -4.6, "upper_mark_eV": -0.2}, "Cu 3d": {"electrons_per_atom": 9.7, "centre_eV": -3.57, "lower_mark_eV": -4.2, "upper_mark_eV": -2.9}, "Al 3p": {"electrons_per_atom": 2.7, "centre_eV": -2.35, "lower_mark_eV": -5.2, "upper_mark_eV": -0.5}}, "states_at_the_fermi_level_per_eV_per_atom": 0.73, "mean_states_per_eV_per_atom_in_ranges_from_the_fermi_level": {"−1.5 to 0 eV": 0.57, "−0.3 to 0 eV": 0.77, "0 to 0.3 eV": 0.62, "0 to 1.5 eV": 0.62}, "shares_at_the_fermi_level_percent": {"Sc 3d": 59, "Al 3p": 12, "Cu 3d": 5, "the rest": 24}, "states_at_the_fermi_level_per_eV_per_atom_of_its_element": {"Sc 3d": 1.07, "Cu 3d": 0.095, "Al 3p": 0.44}}, "structure": {"cell": {"a": 7.009, "c": 3.452}, "sites": [["Sc", "4g", 0.1711, 0.6711, 0], ["Cu", "4h", 0.3737, 0.8737, 0.5], ["Al", "2b", 0, 0, 0.5]], "relaxed_in": "r²SCAN", "starting_structure": "a calculated one from the Alexandria database"}, "ground_state": {"method": "r²SCAN", "program": "our DFT code", "energy_above_hull_meV_per_atom": 22, "magnetic_order": "none"}, "notes_on_the_results": {"notes": ["Within 1.5 eV of the Fermi level the density of states, per eV and atom and averaged over about 0.1 eV, is highest (1.05) at +1.05 eV. It stays above half of that from +0.63 to +1.38 eV. Within 1.5 eV of the Fermi level it is lowest (0.35) at −1.35 eV."]}, "run_times": {"this_property": ["Our DFT code, r²SCAN single point with density of states (10 atoms, 250 k-points, 1,900-point k-mesh for the density of states): 16 s on 16 vCPUs (AMD EPYC)."]}}